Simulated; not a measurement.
{"formula": "Cs2AgF4", "space_group": "I4/mmm", "property": "Bader charges", "method": {"name": "r²SCAN, with Bader's analysis of the density", "program": "our DFT code", "known_error": "In our tests on over 100 crystals, our DFT code's and VASP's mean charges of an element differed by 0.01 e in the median, and by about 0.3 e at most, in perchlorates, where our DFT code's match a calculation with all the electrons."}, "notes": ["A Bader charge is not an oxidation state: in a salt it's usually smaller, and in an alloy it also counts how the atoms share the space.", "Our own script averages the atoms' charges, and gives any maximum of the density on a bond between two like atoms of a non-metal or metalloid to those atoms.", "Electrons between the atoms, as in an electride, count as an atom's unless the density has a maximum there.", "The remaining notes are on the crystal's structure and ground state.", "A real form can lie above another if it is made at high pressure or temperature. DFT can also misrank two forms, as r²SCAN puts rutile above anatase, and hcp Co above bcc.", "Without a U, r²SCAN can turn an insulating oxide or halide with moments into a metal.", "r²SCAN can give a metal moments that are too large, or that the real one lacks, and can choose the wrong order."], "caution": "The crystal's structure or ground state is in some doubt; see the notes after the results.", "structure": {"cell": {"a": 4.501, "c": 14.425}, "sites": [["Cs", "4e", 0, 0, 0.3564], ["Ag", "2a", 0, 0, 0], ["F", "4c", 0, 0.5, 0], ["F", "4e", 0, 0, 0.1485]], "relaxed_in": "r²SCAN", "starting_structure": "a calculated one from the Materials Project"}, "values": {"mean_charges_e": {"Cs": 0.91, "Ag": 1.2, "F": -0.76}, "mean_basin_volumes_Å3": {"Cs": 34.7, "Ag": 14.4, "F": 15.3}}, "ground_state": {"method": "r²SCAN", "program": "our DFT code", "energy_above_hull_meV_per_atom": 12, "magnetic_order": "ferromagnetic", "kind_of_order_is_decided_in_this_method": false}, "notes_on_the_results": {"notes": ["The remaining notes are on the crystal's structure and ground state.", "The crystal lies 12 meV per atom above another structure of this formula, one from the Materials Project in space group Cmce.", "The magnetic order is undecided, since the lowest states are too close to rank with confidence.", "The Ag ions lie on a symmetry axis and, by a rough count from the net moment, may have their d level partly filled, and no run started from a Jahn–Teller distortion that alternates from ion to ion. So r²SCAN could have missed a gap that needs such a distortion, or an order of the orbitals or charges."]}, "run_times": {"this_property": ["Our DFT code, r²SCAN single point with Bader charges (7 atoms, 1,024 k-points, spin-polarised): 19 s on 16 vCPUs (AMD EPYC)."]}}